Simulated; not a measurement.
{"formula": "CoMnTe6", "space_group": "R-3", "property": "relaxed structure and formation energy", "method": {"name": "r²SCAN", "program": "dft", "known_error": "On magnetic metals in our tests, it missed measured formation enthalpies by 0.08 eV per atom and volumes by 2% on average. Its competing phases and elements may have used any of our builds. Put on one zero, their energies agreed within 0.13 meV per atom in nine of ten, but about one magnetic run in fifty ended in another state."}, "notes": ["A learned potential took the relaxation's first steps, and DFT finished it. No distortion of lower symmetry was looked for, except any that an order of spins or orbitals brings, so the crystal may be unstable against one.", "The values with spin–orbit coupling rest on a further run, with no atom moved and the spins started along c. All the others leave it out.", "The hull is built from a list of measured and predicted phases of these elements, in the same method. Most of those were relaxed by a learned potential and then loosely by DFT, which in a few left the potential's cell as it was.", "In our tests the cohesive energies of 22 transition metals missed by 0.4 eV per atom on average, and a compound carries its elements' errors in proportion.", "The states at the Fermi level are averaged over about 0.1 eV.", "Our list of phases has no other structure of this formula, so none was compared.", "r²SCAN can give a metal moments that are too large, or that the real one lacks, and can choose the wrong order."], "values": {"formation_energy_eV_per_atom": -0.072, "energy_above_hull_meV_per_atom": 143, "cohesive_energy_eV_per_atom": 2.77, "band_gap_eV": 0.0, "states_at_fermi_level_per_eV_per_atom": 0.41, "unenhanced_sommerfeld_coefficient_mJ_per_K2_per_mol_of_atoms": 0.96, "density_g_per_cm3": 6.93, "volume_Å3_per_atom": 26.34, "magnetic_order": "antiferromagnetic", "kind_of_order_is_decided_in_this_method": true, "net_moment_μB_per_formula_unit": 0.0, "formation_energy_with_spin_orbit_eV_per_atom": -0.074, "band_gap_with_spin_orbit_eV": 0.0, "states_at_fermi_level_with_spin_orbit_per_eV_per_atom": 0.42, "dimensions_of_bonding": 3, "is_polar": false, "nearest_neighbours_Å": {"Co–Te": 2.55, "Mn–Te": 2.85}, "neighbours": {"Co": "6 Te at 2.55 Å [CoTe₆ octahedron, angles 85 to 95°]", "Mn": "6 Te at 2.85 Å [MnTe₆ octahedron, angles 77 to 103°]", "Te": "1 Co at 2.55 Å, 1 Mn at 2.85 Å and 1 Te at 3.00 Å"}, "lowest_mixture_of_other_formulas": [{"formula": "CoTe2", "space_group": "Pnnm", "share_of_atoms": 0.375, "formation_energy_eV_per_atom": -0.167, "structure_is_from": "the Materials Project"}, {"formula": "Te", "share_of_atoms": 0.375}, {"formula": "MnTe", "space_group": "P4/nmm", "share_of_atoms": 0.25, "formation_energy_eV_per_atom": -0.607, "structure_is_from": "our own calculations"}], "energy_above_that_mixture_meV_per_atom": 143}, "structure": {"cell": {"a": 6.876, "c": 15.437}, "sites": [["Co", "3a", 0, 0, 0], ["Mn", "3b", 0, 0, 0.5], ["Te", "18f", 0.0412, 0.3337, 0.7537]], "relaxed_in": "r²SCAN", "before_relaxation": {"source": "a calculated one from the Alexandria database", "space_group": "R-3", "cell": {"a": 6.518, "c": 15.877}, "sites": [["Co", "3a", 0, 0, 0], ["Mn", "3b", 0, 0, 0.5], ["Te", "18f", 0.0077, 0.3205, 0.7509]]}}, "notes_on_the_results": {"notes": ["Through its 6 Te, Co shares corners with 6 Mn. Through its 6 Te, Mn shares corners with 6 Co.", "The formation energy is relative to ferromagnetic fcc Co (lower in r²SCAN than its usual form), antiferromagnetic δ-Mn (lower in r²SCAN than its usual form) and trigonal Te.", "The MnTe in the mixture lies 49 meV per atom below its usual form, which is in space group P6_3/mmc (COD 1537607)."]}, "run_times": {"relaxation_and_ground_state": ["The learned potential PET-OMat, first guess at the structure, which DFT may not use (8 atoms): 7 s on 4 vCPUs (Intel Xeon).", "r²SCAN single point (8 atoms, 4×4×4 k-mesh, spin-polarised): 41 s on 4 vCPUs (AMD EPYC).", "r²SCAN relaxation, 2 runs (8 atoms, 6×6×6 k-mesh, spin-polarised): 11 s (2 steps) and 35 s (12 steps) on 16 vCPUs (AMD EPYC).", "r²SCAN single point, 11 runs (spin-polarised): from 8 s (16 atoms, 81 k-points, light settings) to 39 s (16 atoms, 196 k-points) on 16 vCPUs (AMD EPYC), summing to 3.5 min.", "r²SCAN single point, 8 runs (spin-polarised, light settings): from 7 s (8 atoms, 4×4×4 k-mesh) to 20 s (8 atoms, 162 k-points) on 4 vCPUs (AMD EPYC), summing to 2.0 min.", "r²SCAN single point with band energies (16 atoms, 196 k-points, bands at 98 k-points, spin-polarised): 55 s on 16 vCPUs (AMD EPYC).", "r²SCAN single point with density of states (16 atoms, 49 k-points, 392-point k-mesh for the density of states, spin-polarised): 26 s on 16 vCPUs (AMD EPYC).", "r²SCAN+SOC single point with density of states (16 atoms, 49 k-points, 392-point k-mesh for the density of states): 65 s on 16 vCPUs (AMD EPYC).", "Together these used 2.0 vCPU-hours."]}}